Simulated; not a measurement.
{"formula": "Nb3Sb", "space_group": "Pm-3n", "property": "relaxed structure and formation energy", "method": {"name": "r²SCAN", "program": "dft", "known_error": "On compounds other than oxides and halides in our tests, it missed measured formation enthalpies by 0.06 eV per atom and volumes by 1.6% on average."}, "notes": ["A learned potential took the relaxation's first steps, and DFT finished it. No distortion of lower symmetry was looked for, except any that an order of spins or orbitals brings, so the crystal may be unstable against one.", "The values with spin–orbit coupling rest on a further run, with no atom moved. All the others leave it out.", "The hull is built from a list of measured and predicted phases of these elements, in the same method. Most of those were relaxed by a learned potential and then loosely by DFT, which in a few left the potential's cell as it was.", "In our tests the cohesive energies of 22 transition metals missed by 0.4 eV per atom on average, and a compound carries its elements' errors in proportion.", "The states at the Fermi level are averaged over about 0.1 eV.", "The formation energy is relative to bcc Nb and rhombohedral Sb.", "Our list of phases has no other structure of this formula, so none was compared."], "values": {"formation_energy_eV_per_atom": -0.364, "energy_above_hull_meV_per_atom": 0, "cohesive_energy_eV_per_atom": 5.82, "band_gap_eV": 0.0, "states_at_fermi_level_per_eV_per_atom": 0.33, "unenhanced_sommerfeld_coefficient_mJ_per_K2_per_mol_of_atoms": 0.78, "density_g_per_cm3": 9.03, "volume_Å3_per_atom": 18.41, "magnetic_order": "none", "formation_energy_with_spin_orbit_eV_per_atom": -0.363, "band_gap_with_spin_orbit_eV": 0.0, "states_at_fermi_level_with_spin_orbit_per_eV_per_atom": 0.33, "dimensions_of_bonding": 3, "is_polar": false, "nearest_neighbours_Å": {"Nb–Nb": 2.64, "Nb–Sb": 2.95}, "neighbours": {"Nb": "10 Nb (2 at 2.64 and 8 at 3.23 Å) and 4 Sb at 2.95 Å", "Sb": "12 Nb at 2.95 Å [icosahedron]"}, "lowest_mixture_of_other_formulas": [{"formula": "Nb5Sb", "space_group": "Cmmm", "share_of_atoms": 0.7, "formation_energy_eV_per_atom": -0.163, "structure_is_from": "Alexandria"}, {"formula": "Nb5Sb4", "space_group": "I4/m", "share_of_atoms": 0.3, "formation_energy_eV_per_atom": -0.367, "structure_is_from": "the Materials Project"}], "energy_above_that_mixture_meV_per_atom": -140}, "measured": ["Measured at an unlisted temperature: a = 5.260 Å (Russian Metallurgy, page 89, 1966; COD 1538942). The relaxed volume is 1.2% larger.", "The measured Debye temperature is 345 K, by calorimetry (quoted by Flükiger, thesis, 1987).", "The measured resistivity is 72 μΩ cm, at 300 K, by a four-probe method, on a single crystal (Webb et al., Physical Review B, 1977).", "The measured electron–phonon coupling is 0.3, by McMillan's formula from the critical temperature, from the heat capacity, on a collection of large grains (Knapp et al., Physical Review B, 1976).", "The measured superconducting critical temperature is 0.2 K (quoted by Chen et al., arXiv:2107.14689, 2021).", "Measured: Sommerfeld coefficient 1.1 mJ/(K²·mol of atoms) (A15, heat capacity).", "Measured: density 9.126 g/cm³ (β-W).", "Measured: volume 18.24 Å³/atom (diffraction)."], "structure": {"cell": {"a": 5.281}, "sites": [["Nb", "6c", 0.25, 0, 0.5], ["Sb", "2a", 0, 0, 0]], "relaxed_in": "r²SCAN", "before_relaxation": {"source": "a measured one from the Crystallography Open Database", "space_group": "Pm-3n", "cell": {"a": 5.26}, "sites": [["Nb", "6c", 0.25, 0, 0.5], ["Sb", "2a", 0, 0, 0]]}}, "notes_on_the_results": {"notes": ["The relaxed crystal is itself among the listed phases, one from the Materials Project, and the Materials Project or the COD lists a sample in its space group.", "No lower state came from starting with parallel spins."]}, "run_times": {"relaxation_and_ground_state": ["r²SCAN single point, 5 runs (8 atoms): from 3 s (256 k-points, light settings) to 15 s (256 k-points, spin-polarised, light settings) on 4 vCPUs (AMD EPYC), summing to 37 s.", "r²SCAN relaxation (8 atoms, 256 k-points, 4 steps): 12 s on 4 vCPUs (AMD EPYC).", "r²SCAN single point with band energies, 2 runs (8 atoms, 500 k-points, bands at 68 k-points): 8 to 10 s each on 4 vCPUs (AMD EPYC).", "r²SCAN single point with density of states (8 atoms, 128 k-points, 1,024-point k-mesh for the density of states): 6 s on 4 vCPUs (AMD EPYC).", "r²SCAN+SOC single point with density of states (8 atoms, 128 k-points, 1,024-point k-mesh for the density of states): 33 s on 16 vCPUs (Intel Xeon).", "Together these used 14 vCPU-minutes."]}}